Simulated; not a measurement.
{"formula": "VRuIrPt", "space_group": "Pmmm", "property": "Bader charges", "method": {"name": "r²SCAN, with Bader's analysis of the density", "program": "our DFT code", "known_error": "In our tests on over 100 crystals, our DFT code's and VASP's mean charges of an element differed by 0.01 e in the median, and by about 0.3 e at most, in perchlorates, where our DFT code's match a calculation with all the electrons."}, "notes": ["A Bader charge is not an oxidation state: in a salt it's usually smaller, and in an alloy it also counts how the atoms share the space.", "Our own script averages the atoms' charges, and gives any maximum of the density on a bond between two like atoms of a non-metal or metalloid to those atoms.", "Electrons between the atoms, as in an electride, count as an atom's unless the density has a maximum there.", "The values leave out spin–orbit coupling."], "values": {"mean_charges_e": {"V": 1.35, "Ru": -0.04, "Ir": -0.58, "Pt": -0.74}, "mean_basin_volumes_Å3": {"V": 8.8, "Ru": 14.0, "Ir": 16.3, "Pt": 16.4}}, "structure": {"cell": {"a": 3.762, "b": 3.817, "c": 3.866}, "sites": [["V", "1a", 0, 0, 0], ["Ru", "1f", 0.5, 0.5, 0], ["Ir", "1d", 0.5, 0, 0.5], ["Pt", "1g", 0, 0.5, 0.5]], "relaxed_in": "r²SCAN", "starting_structure": "a calculated one from the Alexandria database"}, "ground_state": {"method": "r²SCAN", "program": "our DFT code", "energy_above_hull_meV_per_atom": 13, "magnetic_order": "none"}, "run_times": {"this_property": ["Our DFT code, r²SCAN single point with Bader charges (4 atoms, 3,744 k-points): 32 s on 4 vCPUs (AMD EPYC)."]}}